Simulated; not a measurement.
{"formula": "ZrO2", "space_group": "P2_1/c", "property": "point defect", "of": {"defect": "interstitial B"}, "method": {"name": "HSE06 supercell at one k-point, with the atoms relaxed from where r²SCAN left them after a search in PBEsol, and corrected for its size, with r²SCAN's changes of energy in a larger supercell of 144 atoms", "program": "VASP 6.6.1, with our DFT code for the band gap and the permittivities, and pydefect 0.10.1 for the correction", "known_error": "This sort of defect wasn't checked systematically, but donors' levels deeper than 0.1 eV were 0.3 eV from measured ones on average, and anion vacancies' 0.5 eV; those tests had no larger supercell and no relaxation in the hybrid. This method failed a later check on impurities of many sorts, though it would have passed without the cases in Ge. It missed 11 of 52 measured levels, and we allowed at most a fifth. With each missed one put at a band edge, it was off by 17% of the gap on average, and a guess of mid-gap by 24%. That leaves out 54 more, which it hadn't settled or hadn't been run for. Of the 33 in hosts other than Ge it missed 2, and was off by 9%, against that guess's 24%."}, "notes": ["Only its likeliest places were calculated, so a lower one may have been missed. Only the nearest neighbours are listed, so longer bonds may be left out.", "The remaining notes are on the crystal's structure and ground state.", "The gap in r²SCAN is typically 20 to 30% too narrow, by our tests."], "caution": "Some of these results are doubtful; see the notes after them.", "values": {"host_band_gap_eV": 5.26, "stable_charges": null, "transition_levels": [{"charges": "+3/+1", "above_valence_band_eV": 3.95, "below_conduction_band_eV": 1.3}, {"charges": "+1/0", "above_valence_band_eV": null, "below_conduction_band_eV": null}]}, "structure": {"cell": {"a": 5.154, "b": 5.225, "c": 5.332, "beta": 99.41}, "sites": [["Zr", "4e", 0.2239, 0.0422, 0.2903], ["O", "4e", 0.0503, 0.7427, 0.5222], ["O", "4e", 0.4313, 0.1674, 0.6551]], "relaxed_in": "r²SCAN", "starting_structure": "a measured one from the Crystallography Open Database"}, "ground_state": {"method": "r²SCAN", "program": "our DFT code", "energy_above_hull_meV_per_atom": 0, "magnetic_order": "none"}, "notes_on_the_results": {"notes": ["Charges from +3 to +1 were calculated, in a supercell of 72 atoms whose images lie 9.6 Å apart. There, at one mean-value k-point, away from Γ, VASP relaxed about 26 defect structures with PBEsol, and then, with r²SCAN, the best at each charge that the defect held. A relaxation stops, often at its first step in the second functional, once it is predicted to gain under 4 meV more in the first or 8 meV in the second, and that gain is counted. One that runs out of steps may have up to 50 meV left. The size correction (after Kumagai and Oba) uses a static permittivity of 17 to 23 by axis.", "VASP then relaxed the perfect cell and four of the defect's structures in HSE06, on the same lattice. The perfect cell's atoms moved by up to 0.01 Å, which gained 0.03 eV, and the defect's structures were given the same moves beforehand. The valence-band top is the perfect cell's highest level, moved by r²SCAN's step from its k-point to the true top. The gap of 5.26 eV is HSE06's by our DFT code on r²SCAN's structure, plus the 0.05 eV by which relaxing widened it at the cell's k-point.", "The study in r²SCAN has these doubts. No charge more negative than +1 was calculated. The defect may rearrange again to take more carriers, so which of those are stable isn't known. The hybrid started only from its structures, so a level beside a charge of 0 isn't settled here either.", "With r²SCAN, VASP also relaxed the states that are stable or nearly so in a larger supercell, of 144 atoms whose images lie 12.5 Å apart, and corrected them likewise. That changed their energies by +0.03 eV at +3, +0.01 eV at +2 and 0.00 eV at +1. HSE06 wasn't run in that cell, and its energies at those charges are given the same changes.", "As the Fermi level rises through the gap, the defect's charge seems to go from +3 to +1, then 0. (+3/+1) lies 3.95 eV above the valence-band top and 1.30 eV below the conduction-band bottom. It takes more than one electron at once (negative U), and there the charge +2 lies 0.64 eV higher. (+1/0) isn't settled: at a charge of 0, its electron might trap itself in so polar a crystal, and no distortion that would trap it was calculated. It isn't known whether the defect can turn negative.", "At a charge of +3, it has 4 O at 1.45 to 1.54 Å. At a charge of +1, it has 2 O at 1.42 Å.", "The defect's own relaxation in HSE06 gained 0.02 eV at +3, 0.04 eV at +2 and 0.01 eV at +1.", "HSE06 often makes so wide a gap too narrow, by a few tenths of an eV or, in the widest, by over 2 eV, so levels may lie further from one edge or both than is given, and one just inside the true gap may be missed.", "The search started with this B in the crystal's open spaces, in a bond, and sharing a site with an atom of each element, though the outermost charges may have begun only in the open spaces. Where that left a charge with several likely forms, r²SCAN relaxed each, and chose among them. A lower form that none of the starts leads to isn't ruled out."]}, "run_times": {"this_property": ["Our DFT code, r²SCAN single point (12 atoms, 72 k-points): 8 s on 4 vCPUs (AMD EPYC).", "Our DFT code, HSE06 single point with band energies (12 atoms, 40 k-points, bands at 5 k-points): 29 s on 16 vCPUs (AMD EPYC).", "Our DFT code, r²SCAN single point with band energies (12 atoms, 126 k-points, bands at 4 k-points): 7 s on 4 vCPUs (AMD EPYC).", "Our DFT code, r²SCAN DFPT Γ-point phonons, permittivity and Born charges with their ground state (12 atoms, 72 k-points, further k-points of its own for the field's response): 28 s on 16 vCPUs (Intel Xeon).", "pydefect, finite-size charge corrections, 49 runs: 2 to 9 s each on 4 vCPUs, summing to 2.6 min.", "Its runs, timed or not, include those on the perfect crystal, and the semilocal search for the defect's structures."]}}